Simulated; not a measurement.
{"formula": "CoPd2Cu", "space_group": "R-3m", "property": "Bader charges", "method": {"name": "r²SCAN, with Bader's analysis of the density", "program": "our DFT code", "known_error": "In our tests on over 100 crystals, our DFT code's and VASP's mean charges of an element differed by 0.01 e in the median, and by about 0.3 e at most, in perchlorates, where our DFT code's match a calculation with all the electrons."}, "notes": ["A Bader charge is not an oxidation state: in a salt it's usually smaller, and in an alloy it also counts how the atoms share the space.", "Our own script averages the atoms' charges, and gives any maximum of the density on a bond between two like atoms of a non-metal or metalloid to those atoms.", "Electrons between the atoms, as in an electride, count as an atom's unless the density has a maximum there.", "The remaining notes are on the crystal's structure and ground state.", "r²SCAN puts the magnetic metals Cr, Fe and Co too low in energy beside many of their compounds, so one that has been made can seem unstable, most of all where that element is among its competing phases.", "r²SCAN can give a metal moments that are too large, or that the real one lacks, and can choose the wrong order."], "structure": {"cell": {"a": 2.689, "c": 25.488}, "sites": [["Co", "3a", 0, 0, 0], ["Pd", "6c", 0, 0, 0.2506], ["Cu", "3b", 0, 0, 0.5]], "relaxed_in": "r²SCAN", "starting_structure": "a calculated one from the Alexandria database"}, "values": {"mean_charges_e": {"Co": 0.37, "Pd": -0.27, "Cu": 0.17}, "mean_basin_volumes_Å3": {"Co": 11.4, "Pd": 15.0, "Cu": 11.8}}, "ground_state": {"method": "r²SCAN", "program": "our DFT code", "energy_above_hull_meV_per_atom": 90, "magnetic_order": "ferromagnetic"}, "notes_on_the_results": {"notes": ["The remaining notes are on the crystal's structure and ground state.", "Another structure of this formula, one built by analogy with a form of MnPd₂Cu, in space group Fm-3m, lies 73 meV per atom below the crystal."]}, "run_times": {"this_property": ["Our DFT code, r²SCAN single point with Bader charges (4 atoms, 5,400 k-points, spin-polarised): 34 s on 16 vCPUs (AMD EPYC)."]}}